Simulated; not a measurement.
{"material": "amorphous SiO₂/largely crystalline HfO₂ with an oxide layer of 75% Ac and 25% Gd", "family": "dipole layers between amorphous silica and largely crystalline hafnia", "design": {"dopant": "Gd", "codopant": "Ac", "share": 75}, "added_cations_1e14_per_cm2": {"Ac": 5.44, "Gd": 1.81}, "method": "Learned potentials made this structure. NEP89 quenched the two films, and PET-MAD relaxed them, and then, with every mass set to 25 u, melted the middle of the stack at 5000 K, held it at 3200 K for 4.5 ps, cooled it to 1400 K in 9 ps and then to 100 K, and relaxed it. r²SCAN in VASP at 420 eV (PAW, Γ point, dipole correction) then relaxed it for up to 12 steps, towards 0.12 eV/Å. Atoms tagged 0 stayed where the potentials put them, and those tagged 2 moved as one body. A threshold shift is the vacuum step of a blank, which is the same stack with a layer of HfO₂, less this stack's. The learned potential is poor for open 4f shells, so it melted Y in place of Gd, and only the DFT relaxation tells the two apart. There Gd is trivalent, with its 4f electrons held in the core, so their levels are left out of the gap. Our DFT code has no PAW file of Eu, Gd or Yb with 4f in the core, so VASP calculated these cells. The undoped ones are our DFT code's.", "check_against_measurements": "This method missed its check: for six elements, differences between mean shifts were 0.32 V off, where 0.25 was allowed and predicting no change gives 0.44. That supports a large change's direction, and not its size. The other quantities are unchecked. No measured shift was compared for Ac. Measured with Gd alone, in other stacks: about −0.35 V from a cap of unknown dose, though +0.11 V without the gate's silicon overlayer (Caraveo-Frescas et al., Applied Physics Letters, 2012).", "limits": "There is no silicon channel, gate metal or fixed charge, and the layer was put at the interface by hand. The potentials have no explicit long-range electrostatics. PET-MAD's energies favour large dipoles more than r²SCAN's do, so it probably exaggerates differences between layers. The slab's free faces can set its gap. The melt's height is fixed by an assumed volume for each oxide, which the added thickness mostly repeats.", "note": "This is one small glass. Its step scatters from glass to glass by 0.6 to 1.2 V, depending on the layer, so only the mean of many is a prediction. A state's shares are of its weight inside VASP's PAW spheres, and another division would give other shares.", "zero_of_the_shifts": "The blank only adds HfO₂ to HfO₂, which should shift nothing, yet its vacuum step lies 0.26 ± 0.05 V from that of the stack with no layer, for an unknown cause. So the zero of these shifts is unsure by about that much, and those from the blank were mostly more negative than the measured ones.", "threshold_shift_of_all_cells_V": {"mean": -0.62, "standard_error": 0.065, "cells": 128, "mean_from_the_stack_with_no_layer": -0.355}, "r2SCAN": {"vacuum_step_hafnia_less_silica_eV": 0.126, "slab_gap_eV": 3.707, "highest_filled_state_shares": {"O": 0.93, "Si": 0.0, "Hf": 0.06, "Gd": 0.0, "Ac": 0.01}, "lowest_empty_state_shares": {"O": 0.55, "Si": 0.31, "Hf": 0.02, "Gd": 0.03, "Ac": 0.1}, "threshold_shift_V": -1.416, "largest_force_left_eV_per_angstrom": 1.081, "dopants": {"Ac": {"effective_coordination_number": 6.21, "oxygen_bond_angstrom": 2.561, "share_of_its_oxygens_on_Si": 0.56, "share_of_its_oxygens_on_Hf": 0.53}, "Gd": {"effective_coordination_number": 5.74, "oxygen_bond_angstrom": 2.351, "share_of_its_oxygens_on_Si": 0.08, "share_of_its_oxygens_on_Hf": 0.92}}, "Si_O_Si_bridges": 41, "oxygens_on_one_Si": 14, "O_O_bonds": 0}, "structure_from_the_learned_potentials": {"cell_angstrom": [10.5, 10.5, 30.0], "elements": "O O O Si O Si Si Si Si O O O Si O O Si O O Si O Si O O Si O Si O Si O Si O O O O O Si O O Si O Si O O O O O O Si O O O O O O O Si O Si Si Si Si O Si O O O O O Si O O O O Hf O Hf Hf O O O O O O O O O Hf Hf O O O Hf O Hf O O O O Hf O Hf O O O Hf O Hf Hf O O O O Hf Hf Hf O Hf Hf O Hf O O O Hf Hf Hf O O O Hf O Hf O O O O O O O O Hf O O O O Gd O Ac Ac O Ac O Ac Ac O Gd O O O O O Ac O O", "tags": "10100111100101111100001100001000111111010101001000010001111010110101010022122122122221112121112222212211211121221221111211112212122111212111122211111111111111111111", "positions_angstrom": [[4.382, 8.58, 20.824], [8.64, 5.703, 7.744], [2.102, 9.948, 9.648], [5.654, 4.928, 6.934], [6.681, 10.021, 9.043], [5.758, 0.829, 9.286], [9.299, 8.644, 14.091], [4.013, 8.134, 15.482], [1.638, 4.838, 9.492], [6.353, 4.644, 8.38], [8.553, 8.902, 7.625], [9.654, 4.173, 12.645], [1.719, 0.686, 8.725], [8.703, 1.978, 10.355], [7.622, 5.973, 12.176], [9.979, 1.046, 10.466], [4.476, 0.15, 9.973], [8.57, 10.111, 14.144], [2.967, 1.622, 6.156], [2.766, 3.223, 5.844], [8.082, 9.222, 9.123], [2.188, 3.916, 8.213], [8.001, 7.917, 10.133], [0.394, 3.273, 12.089], [8.873, 7.211, 5.596], [7.969, 4.474, 8.59], [9.904, 9.843, 5.584], [2.728, 4.519, 6.798], [7.63, 4.575, 14.445], [0.227, 0.651, 6.126], [0.451, 7.987, 6.966], [4.494, 1.259, 5.662], [7.2, 3.315, 12.304], [9.322, 10.128, 9.944], [8.007, 4.298, 10.165], [3.577, 7.092, 9.502], [0.857, 1.585, 9.778], [6.504, 8.264, 12.302], [8.563, 2.838, 6.203], [0.896, 4.028, 10.703], [8.208, 5.837, 6.173], [6.188, 1.985, 10.363], [2.876, 1.287, 7.75], [3.578, 4.768, 14.004], [8.455, 3.114, 7.816], [5.592, 3.574, 6.068], [1.578, 4.068, 15.748], [9.53, 8.482, 6.412], [0.432, 0.506, 7.741], [6.58, 5.996, 6.126], [1.726, 0.815, 5.463], [3.36, 8.175, 10.786], [4.114, 5.325, 7.06], [0.811, 6.047, 8.752], [7.326, 1.817, 5.787], [7.854, 7.582, 11.733], [3.186, 2.167, 14.943], [3.305, 9.817, 10.74], [2.568, 3.621, 14.475], [1.43, 6.865, 7.5], [7.468, 2.868, 10.778], [1.761, 5.754, 6.349], [8.094, 4.56, 12.927], [2.848, 5.708, 10.179], [8.563, 4.352, 5.517], [1.552, 3.172, 13.214], [5.712, 1.647, 7.901], [5.096, 6.775, 9.751], [5.797, 2.002, 6.33], [3.188, 10.378, 12.225], [2.737, 7.598, 8.13], [9.898, 2.016, 5.822], [8.166, 3.199, 22.723], [9.64, 10.198, 24.108], [3.846, 9.804, 15.52], [9.642, 3.198, 24.108], [1.803, 8.448, 23.005], [1.82, 6.701, 18.742], [0.436, 4.946, 24.475], [2.916, 6.698, 22.72], [0.44, 0.969, 16.167], [5.637, 6.7, 22.526], [8.495, 1.449, 24.536], [3.244, 4.948, 24.534], [8.164, 6.701, 22.724], [9.836, 6.201, 18.419], [5.829, 3.233, 20.355], [7.215, 7.682, 16.665], [0.435, 8.448, 24.478], [4.369, 1.746, 20.129], [5.636, 10.198, 22.527], [3.035, 8.335, 19.299], [4.178, 4.177, 19.646], [0.411, 6.384, 20.256], [0.389, 3.197, 22.52], [5.684, 1.448, 24.483], [2.918, 3.198, 22.72], [8.495, 8.45, 24.537], [4.39, 3.197, 24.11], [6.604, 10.448, 18.813], [7.053, 1.449, 23.012], [3.242, 1.449, 24.533], [0.343, 8.826, 14.527], [9.067, 2.796, 16.708], [7.054, 4.949, 23.01], [1.37, 9.479, 18.567], [5.707, 7.077, 20.418], [0.603, 10.035, 20.329], [0.387, 10.197, 22.521], [7.53, 3.421, 19.128], [0.387, 6.698, 22.521], [8.496, 4.951, 24.535], [5.314, 10.436, 20.364], [7.051, 8.449, 23.013], [1.805, 4.946, 23.005], [1.598, 1.356, 20.829], [0.633, 2.734, 17.023], [7.279, 3.636, 16.184], [2.624, 2.702, 17.912], [4.387, 10.198, 24.111], [9.798, 8.312, 20.207], [5.429, 3.563, 16.944], [1.703, 4.811, 20.825], [8.102, 5.411, 19.023], [1.804, 1.448, 23.004], [9.64, 6.698, 24.108], [6.629, 5.21, 20.735], [5.684, 4.947, 24.48], [9.384, 0.462, 19.824], [4.387, 6.697, 24.11], [5.639, 3.197, 22.526], [8.197, 9.319, 19.436], [4.287, 7.978, 13.881], [4.014, 10.001, 18.755], [3.242, 8.448, 24.532], [6.635, 9.464, 15.889], [0.435, 1.449, 24.476], [6.872, 1.522, 20.958], [7.188, 7.319, 18.858], [0.416, 3.045, 19.012], [2.436, 3.039, 19.923], [2.915, 10.198, 22.721], [8.164, 10.199, 22.724], [5.683, 8.448, 24.485], [8.624, 7.596, 15.173], [8.508, 0.495, 16.21], [6.781, 1.677, 15.574], [3.744, 5.228, 17.341], [4.56, 1.21, 17.106], [2.724, 7.449, 16.156], [0.453, 7.808, 16.956], [10.482, 1.632, 12.002], [5.953, 10.132, 13.785], [1.765, 0.302, 14.135], [9.392, 4.983, 20.567], [9.367, 2.732, 20.508], [8.726, 9.055, 17.483], [6.906, 8.686, 20.916], [5.256, 7.279, 16.197], [1.735, 8.343, 20.901], [7.49, 5.531, 17.029], [4.749, 6.347, 12.28], [4.474, 6.904, 18.896], [9.16, 8.07, 12.56]]}, "structure_after_r2SCAN": {"cell_angstrom": [10.5, 10.5, 30.0], "elements": "O O O Si O Si Si Si Si O O O Si O O Si O O Si O Si O O Si O Si O Si O Si O O O O O Si O O Si O Si O O O O O O Si O O O O O O O Si O Si Si Si Si O Si O O O O O Si O O O O Hf O Hf Hf O O O O O O O O O Hf Hf O O O Hf O Hf O O O O Hf O Hf O O O Hf O Hf Hf O O O O Hf Hf Hf O Hf Hf O Hf O O O Hf Hf Hf O O O Hf O Hf O O O O O O O O Hf O O O O Gd O Ac Ac O Ac O Ac Ac O Gd O O O O O Ac O O", "tags": "10100111100101111100001100001000111111010101001000010001111010110101010022122122122221112121112222212211211121221221111211112212122111212111122211111111111111111111", "positions_angstrom": [[4.394, 9.231, 20.565], [8.64, 5.703, 7.744], [2.09, 9.929, 9.618], [5.654, 4.928, 6.934], [6.681, 10.021, 9.043], [5.778, 0.841, 9.281], [9.244, 9.044, 13.808], [3.976, 8.48, 15.191], [1.66, 4.864, 9.483], [6.353, 4.644, 8.38], [8.553, 8.902, 7.625], [9.642, 4.238, 12.635], [1.719, 0.686, 8.725], [8.686, 2.008, 10.41], [7.681, 6.057, 12.138], [9.972, 1.083, 10.489], [4.46, 0.16, 9.852], [8.442, 10.468, 13.663], [2.967, 1.622, 6.156], [2.766, 3.223, 5.844], [8.082, 9.222, 9.123], [2.188, 3.916, 8.213], [8.06, 7.881, 10.044], [0.382, 3.384, 12.045], [8.873, 7.211, 5.596], [7.969, 4.474, 8.59], [9.904, 9.843, 5.584], [2.728, 4.519, 6.798], [7.686, 4.782, 14.489], [0.227, 0.651, 6.126], [0.451, 7.987, 6.966], [4.494, 1.259, 5.662], [7.186, 3.429, 12.326], [9.307, 10.172, 9.94], [8.023, 4.316, 10.158], [3.622, 7.097, 9.448], [0.861, 1.586, 9.779], [6.583, 8.386, 12.153], [8.563, 2.838, 6.203], [0.843, 4.077, 10.632], [8.208, 5.837, 6.173], [6.202, 1.984, 10.394], [2.876, 1.287, 7.75], [3.651, 5.059, 13.794], [8.455, 3.114, 7.816], [5.592, 3.574, 6.068], [1.622, 4.437, 15.485], [9.53, 8.482, 6.412], [0.432, 0.506, 7.741], [6.58, 5.996, 6.126], [1.726, 0.815, 5.463], [3.421, 8.191, 10.72], [4.114, 5.325, 7.06], [0.811, 6.047, 8.752], [7.326, 1.817, 5.787], [7.923, 7.64, 11.66], [3.341, 2.539, 14.748], [3.329, 9.818, 10.668], [2.631, 3.937, 14.292], [1.43, 6.865, 7.5], [7.466, 2.923, 10.824], [1.761, 5.754, 6.349], [8.101, 4.68, 12.982], [2.9, 5.714, 10.131], [8.563, 4.352, 5.517], [1.626, 3.374, 13.063], [5.712, 1.647, 7.901], [5.155, 6.816, 9.58], [5.797, 2.002, 6.33], [3.299, 10.486, 12.108], [2.737, 7.598, 8.13], [9.898, 2.016, 5.822], [8.156, 3.907, 22.382], [9.63, 10.906, 23.767], [3.808, 10.13, 15.202], [9.632, 3.906, 23.767], [1.793, 9.156, 22.664], [1.857, 7.372, 18.475], [0.426, 5.654, 24.134], [2.906, 7.406, 22.379], [0.522, 1.406, 15.921], [5.627, 7.408, 22.185], [8.485, 2.158, 24.195], [3.234, 5.656, 24.193], [8.155, 7.41, 22.383], [9.867, 6.899, 18.137], [5.8, 3.908, 19.744], [7.171, 8.275, 16.426], [0.425, 9.157, 24.137], [4.375, 2.417, 19.828], [5.626, 10.907, 22.186], [3.053, 8.978, 19.054], [4.066, 4.937, 19.553], [0.436, 7.072, 19.978], [0.38, 3.906, 22.179], [5.674, 2.156, 24.142], [2.908, 3.907, 22.378], [8.486, 9.159, 24.196], [4.38, 3.905, 23.769], [6.6, 11.12, 18.532], [7.043, 2.158, 22.671], [3.233, 2.157, 24.192], [0.263, 9.344, 14.264], [9.236, 3.254, 16.486], [7.045, 5.657, 22.669], [1.44, 10.158, 18.292], [5.718, 7.759, 20.11], [0.599, 10.714, 20.006], [0.377, 10.905, 22.18], [7.826, 4.162, 18.71], [0.378, 7.407, 22.18], [8.486, 5.659, 24.194], [5.316, 11.115, 20.078], [7.041, 9.158, 22.672], [1.795, 5.655, 22.664], [1.591, 2.012, 20.534], [0.75, 3.164, 16.815], [7.433, 4.103, 16.456], [2.699, 3.288, 17.694], [4.377, 10.906, 23.77], [9.81, 9.02, 19.873], [5.65, 3.937, 17.649], [1.664, 5.525, 20.55], [8.164, 6.169, 18.792], [1.794, 2.157, 22.663], [9.63, 7.407, 23.766], [6.618, 5.858, 20.341], [5.675, 5.656, 24.139], [9.417, 1.135, 19.452], [4.378, 7.405, 23.769], [5.629, 3.906, 22.185], [8.203, 10.02, 19.113], [4.329, 8.232, 13.62], [4.048, 10.611, 18.517], [3.232, 9.156, 24.191], [6.586, 10.009, 15.568], [0.425, 2.157, 24.134], [6.899, 2.303, 20.593], [7.198, 8.035, 18.57], [0.495, 3.735, 18.752], [2.444, 3.695, 19.682], [2.905, 10.907, 22.379], [8.154, 10.908, 22.382], [5.673, 9.156, 24.144], [8.573, 8.092, 14.968], [8.534, 1.023, 15.777], [6.798, 2.339, 15.646], [3.748, 5.781, 17.176], [4.662, 1.647, 16.814], [2.677, 7.777, 15.815], [0.46, 8.488, 16.704], [10.515, 1.729, 11.994], [5.816, 10.35, 13.39], [1.81, 0.696, 13.934], [9.4, 5.74, 20.335], [9.383, 3.417, 20.21], [8.695, 9.708, 17.172], [6.913, 9.385, 20.598], [5.241, 7.748, 15.973], [1.727, 9.034, 20.602], [7.436, 6.155, 16.825], [4.864, 6.44, 12.214], [4.486, 7.571, 18.613], [9.243, 8.208, 12.393]]}, "run_times": ["melt and quench of 2 cells with the learned potential PET-MAD, 64 runs (164 atoms): 2,941 to 5,178 s each on 4 vCPUs (AMD EPYC, Intel Xeon).", "r²SCAN relaxation in VASP, 128 runs (164 atoms): 1,108 to 4,688 s each on 16 vCPUs (AMD EPYC, Intel Xeon).", "HSE06 single point in VASP, 4 runs (164 atoms): 1,620 to 2,258 s each on 16 vCPUs (AMD EPYC, Intel Xeon)."]}